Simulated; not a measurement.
{"formula": "Na2ScCl5", "space_group": "Cmcm", "property": "Bader charges", "method": {"name": "r²SCAN+rVV10, with Bader's analysis of the density", "program": "our DFT code", "known_error": "In our tests on over 100 crystals, our DFT code's and VASP's mean charges of an element differed by 0.01 e in the median, and by about 0.3 e at most, in perchlorates, where our DFT code's match a calculation with all the electrons."}, "notes": ["A Bader charge is not an oxidation state: in a salt it's usually smaller, and in an alloy it also counts how the atoms share the space.", "Our own script averages the atoms' charges, and gives any maximum of the density on a bond between two like atoms of a non-metal or metalloid to those atoms.", "The remaining notes are on the crystal's structure and ground state.", "The gap of a halide in r²SCAN+rVV10 is typically 25 to 35% too narrow, by our tests."], "structure": {"cell": {"a": 5.144, "b": 13.207, "c": 12.835}, "sites": [["Na", "8f", 0, 0.1506, 0.0639], ["Sc", "4c", 0, 0.8185, 0.25], ["Cl", "4c", 0, 0.2933, 0.25], ["Cl", "8f", 0, 0.0499, 0.6207], ["Cl", "8f", 0, 0.3079, 0.6031]], "relaxed_in": "r²SCAN+rVV10", "starting_structure": "a calculated one from the Alexandria database"}, "values": {"mean_charges_e": {"Na": 0.89, "Sc": 2.03, "Cl": -0.76}, "mean_basin_volumes_Å3": {"Na": 9.5, "Sc": 9.8, "Cl": 34.4}}, "ground_state": {"method": "r²SCAN+rVV10", "program": "our DFT code", "energy_above_hull_meV_per_atom": 59, "magnetic_order": "none"}, "notes_on_the_results": {"notes": ["The basins leave out 8% of the cell, where the density is under 0.001 electrons per bohr³."]}, "run_times": {"this_property": ["Our DFT code, r²SCAN+rVV10 single point with Bader charges (16 atoms, 80 k-points): 38 s on 4 vCPUs (Intel Xeon)."]}}